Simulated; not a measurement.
{"material": "I4/mcm Hf₂Si(101) on P4₂/n Nb₃Si(100)", "family": "joints between two conductors", "design": {"substrate": "Nb3Si", "film": "Hf2Si", "fit": 1}, "method": "One abrupt interface between two stoichiometric slabs in vacuum, at 0 K, with the film strained to the substrate. Indices are on the axes of each space group's standard setting. Each crystal was relaxed beforehand in r²SCAN+rVV10 in VASP. The learned potential PET-MAD ranked its faces and endings, and with D3 chose the arrangement, and but for magnetic metals and some other magnets set the film's thinning and inner displacements and each slab's far face, which DFT holds as they are. r²SCAN+rVV10 in our DFT code (PAW, 480 eV, dipole correction) relaxed up to 6 Å on each side of the interface, and the same atoms of each slab alone, for up to three pairs of endings. The values are those of the pair with the highest work of separation less the cost of its two cuts, which is the potential's less what the bare slabs gain in DFT.", "check_against_measurements": {"summary": "The works were compared with published values for 30 pairs. The 6 pairs of solid elements, whose values rest on estimated surface energies, were 0.27 J/m² off (root mean square), but the 24 of a metal on a carbide, nitride or boride, mostly measured as liquid drops and then raised by 28% (the median by which the solid metals' calculated surface energies exceed their liquids' measured surface tensions), were 1.3 J/m² too high on average, and their differences hardly beat predicting none (1.15 against 1.26 J/m²). The work functions of 41 faces, nearly all of elements, were 0.31 eV off, and 0.11 eV too low on average. Works between other compounds, and the distance, are unchecked. About a fifth of the library was added after this comparison: most of its magnets, ordered alloys and semimetals, every crystal of over 24 atoms, and those with Pr, Nd or a noble gas.", "properties": {"work of separation": {"bar": "missed, with an error in a change of 1.18 J/m², against a bar of 0.45 and 1.44 for predicting no change", "least_change_taken_as_resolved": "1.45 J/m²"}, "contact potential": {"bar": "missed, with an error in a change of 0.41 eV, against a bar of 0.30 and 0.82 for predicting no change", "least_change_taken_as_resolved": "0.45 eV"}}}, "warnings": ["Only those faces of Nb₃Si that have small cells were tried, so it may have one of lower energy.", "Nothing tests how far the two crystals would react in time, or whether this interface could be grown. Other faces, endings or oxygen contents can give very different values."], "substrate": {"formula": "Nb3Si", "space_group": "P4_2/n", "lattice_lengths_A": [10.206, 10.206, 5.192], "face": "(100)", "cells_in_the_ending": 1, "outer_planes_before_relaxing": "Nb₂, NbSi at 0.8 Å, NbSi at 1.2 Å, Nb₂ at 1.9 Å", "on_the_relaxed_bare_face": "each element's outermost atom lies at a depth of 0.0 Å for Nb and 0.2 Å for Si", "bare_work_function_eV": 3.65}, "film": {"formula": "Hf2Si", "space_group": "I4/mcm", "lattice_lengths_A": [6.538, 6.538, 5.157], "face": "(101)", "cells_in_the_ending": 1, "outer_planes_before_relaxing": "Hf, Si at 0.4 Å, Hf at 0.8 Å, Hf at 2.0 Å", "on_the_relaxed_bare_face": "each element's outermost atom lies at a depth of 0.0 Å for Hf and 0.2 Å for Si", "note": "The lattice lengths are the unstrained crystal's, and the bare levels the strained film's.", "bare_work_function_eV": 3.46}, "fit": "4 cells of Hf₂Si(101) on 2 of Nb₃Si(100), with [1-1-1] along [001], in 106.0 Å² and 168 atoms; the film is strained by −0.5% and −2.2% in the plane and +0.8% along its normal", "values": {"work_of_separation_J_per_m2": 3.79, "shortest_distance_across_A": 2.52, "contact_potential_eV": -0.19}, "standard_errors": {"work_of_separation_J_per_m2": 0.01, "contact_potential_eV": 0.33, "shortest_distance_across_A": 0.01}, "definitions": {"work_of_separation_J_per_m2": "The energy to part the interface into two relaxed slabs, with the film still strained.", "shortest_distance_across_A": "The shortest distance between an atom of the substrate and one of the film.", "contact_potential_eV": "The film's work function less the substrate's, on the bare faces that join.", "standard_errors": "Rough allowances for tied endings, a field in a slab, charge in r²SCAN's bands or a semimetal's gap on the k-mesh. They aren't statistical, and leave out the method's own error."}, "search": ["the learned potential PET-MAD, with D3's dispersion, relaxed 96 placings of 3 pairs of endings, and has a work of separation of 4.15 J/m² for this one", "Nb₃Si ends, before relaxing and in one cell of its face, in Nb₂, NbSi at 0.8 Å, NbSi at 1.2 Å, Nb₂ at 1.9 Å", "Hf₂Si ends, before relaxing and in one cell of its face, in Hf, Si at 0.4 Å, Hf at 0.8 Å, Hf at 2.0 Å"], "other_endings": ["in the same DFT with Nb₃Si ending in NbSi, Nb at 0.6 Å, Nb₂ at 1.2 Å, NbSi at 1.9 Å (the cut goes through a plane of Nb₂Si, and leaves it partly filled, with NbSi), which ranks 0.10 J/m² behind: contact potential −0.86 eV and work of separation 3.78 J/m², with a bare work function of 4.32 eV for Nb₃Si and Si–Nb nearest across (its joined cell's furthest atom, of Nb, moved 1.66 Å; less sure, for a rearranged joined cell)", "in the same DFT with Nb₃Si ending in Nb, Nb₂Si at 0.6 Å, Nb₂Si at 1.5 Å, Nb at 2.1 Å, which ranks 0.22 J/m² behind: contact potential −0.41 eV and work of separation 3.57 J/m², with a bare work function of 3.88 eV for Nb₃Si and Si–Nb nearest across (its joined cell's furthest atom, of Nb, moved 1.52 Å; less sure, for a rearranged joined cell)", "another pair of endings ties with the first, in this ranking or in the potential's alone, so its values could have come first"], "bonding": "shortest distance across 2.52 Å (Si–Nb, the film's atom first); contacts within 1.17 times their covalent radii and 0.7 Å of both atoms' shortest: Si–Nb 7.5 per nm² at 2.52–2.82 Å, Hf–Si 5.7 per nm² at 2.65–2.89 Å, Hf–Nb 19.8 per nm² at 2.83–3.36 Å", "structure": {"cell_A": [[5.192, 0.0, 0.0], [0.0, 20.413, 0.0], [0.0, 0.0, 40.32]], "symbols": "Nb Nb Si Nb Nb Si Nb Nb Nb Nb Si Nb Nb Si Nb Nb Nb Nb Si Nb Nb Si Nb Nb Nb Nb Si Nb Nb Si Nb Nb Nb Nb Si Nb Nb Si Nb Nb Nb Nb Si Nb Nb Si Nb Nb Nb Nb Si Nb Nb Si Nb Nb Nb Nb Si Nb Nb Si Nb Nb Nb Nb Si Nb Nb Si Nb Nb Nb Nb Si Nb Nb Si Nb Nb Nb Nb Si Nb Nb Si Nb Nb Nb Nb Si Nb Nb Si Nb Nb Hf Si Hf Hf Si Hf Hf Si Hf Hf Si Hf Hf Si Hf Hf Si Hf Hf Si Hf Hf Si Hf Hf Si Hf Hf Si Hf Hf Si Hf Hf Si Hf Hf Si Hf Hf Si Hf Hf Si Hf Hf Si Hf Hf Si Hf Hf Si Hf Hf Si Hf Hf Si Hf Hf Si Hf Hf Si Hf Hf Si Hf Hf Si Hf", "substrate_atoms": 96, "positions_from_the_learned_potential_A": [[1.41, 5.13, 6.9], [0.08, 7.73, 7.63], [4.01, 5.23, 7.16], [2.7, 2.36, 7.62], [0.13, 3.15, 8.21], [3.84, 9.99, 7.99], [2.67, 7.22, 8.38], [1.27, 10.13, 8.73], [2.74, 4.26, 9.41], [0.1, 5.97, 9.49], [1.49, 2.07, 10.06], [4.04, 1.46, 10.1], [3.93, 8.75, 10.39], [1.34, 8.11, 10.45], [0.16, 4.07, 11.18], [2.73, 6.01, 11.31], [1.19, 0.13, 11.75], [2.67, 2.92, 12.24], [3.74, 0.29, 12.4], [0.07, 7.04, 12.48], [2.52, 8.27, 13.22], [4.05, 4.82, 13.3], [5.12, 2.18, 13.46], [1.42, 4.94, 13.91], [5.02, 9.34, 14.41], [2.42, 0.99, 14.54], [1.14, 7.2, 15.11], [3.77, 6.59, 15.23], [3.77, 3.61, 15.57], [1.14, 3.0, 15.69], [2.41, 9.24, 16.33], [4.97, 0.85, 16.32], [1.18, 5.26, 16.89], [5.06, 7.97, 17.41], [3.78, 5.37, 17.47], [2.34, 1.84, 17.61], [4.91, 3.0, 18.22], [3.73, 9.87, 18.55], [2.42, 7.32, 18.6], [1.18, 10.1, 19.18], [2.4, 4.05, 19.33], [4.96, 5.9, 19.62], [0.95, 2.06, 20.18], [3.43, 1.18, 20.57], [3.32, 8.79, 21.01], [0.71, 8.07, 20.74], [4.53, 3.82, 21.39], [2.2, 5.93, 20.96], [1.41, 15.33, 6.9], [0.08, 17.93, 7.63], [4.01, 15.43, 7.16], [2.7, 12.57, 7.62], [0.13, 13.36, 8.21], [3.84, 20.19, 7.99], [2.67, 17.43, 8.38], [1.27, 20.33, 8.73], [2.74, 14.47, 9.41], [0.1, 16.17, 9.49], [1.49, 12.28, 10.06], [4.04, 11.66, 10.1], [3.93, 18.95, 10.39], [1.34, 18.32, 10.45], [0.16, 14.27, 11.18], [2.73, 16.22, 11.31], [1.19, 10.34, 11.75], [2.67, 13.13, 12.24], [3.74, 10.49, 12.4], [0.07, 17.25, 12.48], [2.52, 18.47, 13.22], [4.05, 15.02, 13.3], [5.12, 12.39, 13.46], [1.42, 15.14, 13.91], [5.02, 19.55, 14.41], [2.42, 11.2, 14.54], [1.14, 17.41, 15.11], [3.77, 16.8, 15.23], [3.77, 13.82, 15.57], [1.14, 13.21, 15.69], [2.44, 19.43, 16.27], [5.06, 11.04, 16.49], [1.61, 15.47, 16.85], [5.18, 18.31, 17.25], [4.28, 15.68, 17.49], [2.63, 12.13, 17.56], [0.29, 13.43, 18.33], [3.71, 20.17, 18.43], [2.89, 17.62, 18.46], [1.05, 20.18, 19.06], [3.11, 14.43, 19.4], [0.68, 16.6, 19.52], [1.84, 12.35, 20.1], [4.4, 11.8, 20.31], [4.89, 19.05, 21.33], [2.26, 18.77, 20.83], [0.88, 14.36, 21.31], [3.67, 16.51, 20.93], [2.64, 13.36, 33.42], [3.96, 17.75, 33.28], [0.06, 15.38, 32.72], [2.6, 15.96, 31.54], [3.98, 13.59, 31.1], [0.09, 17.91, 30.77], [0.12, 15.35, 29.47], [2.72, 14.56, 29.1], [2.81, 17.31, 28.7], [0.07, 17.91, 27.45], [1.42, 15.51, 27.07], [4.01, 14.73, 26.67], [2.7, 17.3, 25.49], [0.1, 16.5, 25.06], [1.43, 14.12, 24.6], [3.87, 14.74, 23.27], [4.01, 17.51, 23.24], [1.37, 16.83, 22.68], [3.93, 8.26, 33.42], [0.07, 12.64, 33.28], [1.36, 10.28, 32.72], [3.89, 10.86, 31.54], [0.08, 8.49, 31.1], [1.39, 12.81, 30.77], [1.42, 10.24, 29.47], [4.02, 9.46, 29.1], [4.11, 12.2, 28.7], [1.36, 12.79, 27.4], [2.77, 10.44, 27.03], [0.18, 9.66, 26.68], [4.04, 12.19, 25.34], [1.44, 11.37, 24.95], [3.01, 9.1, 24.62], [0.27, 9.68, 23.0], [0.03, 12.41, 22.88], [2.65, 11.61, 22.55], [0.04, 3.16, 33.42], [1.37, 7.54, 33.28], [2.65, 5.17, 32.72], [0.0, 5.75, 31.54], [1.38, 3.39, 31.1], [2.69, 7.7, 30.77], [2.72, 5.14, 29.47], [0.13, 4.36, 29.1], [0.21, 7.1, 28.7], [2.71, 7.71, 27.41], [4.13, 5.35, 27.04], [1.54, 4.57, 26.66], [0.35, 7.12, 25.38], [2.96, 6.33, 25.01], [4.35, 3.94, 24.64], [1.68, 4.53, 23.34], [1.83, 7.4, 22.99], [4.47, 6.53, 22.64], [1.34, 18.47, 33.42], [2.66, 2.44, 33.28], [3.95, 0.07, 32.72], [1.3, 0.65, 31.54], [2.68, 18.7, 31.1], [3.99, 2.6, 30.77], [4.02, 0.04, 29.47], [1.42, 19.67, 29.1], [1.51, 2.0, 28.7], [4.0, 2.61, 27.42], [0.19, 0.24, 27.06], [2.79, 19.88, 26.69], [1.59, 1.98, 25.38], [4.17, 1.21, 25.0], [0.29, 19.24, 24.7], [2.79, 19.89, 23.32], [3.03, 2.2, 22.95], [0.43, 1.27, 22.65]], "relaxed_positions_A": [[1.41, 5.13, 6.9], [0.08, 7.73, 7.63], [4.01, 5.23, 7.16], [2.7, 2.36, 7.62], [0.13, 3.15, 8.21], [3.84, 9.99, 7.99], [2.67, 7.22, 8.38], [1.27, 10.13, 8.73], [2.74, 4.26, 9.41], [0.1, 5.97, 9.49], [1.49, 2.07, 10.06], [4.04, 1.46, 10.1], [3.93, 8.75, 10.39], [1.34, 8.11, 10.45], [0.16, 4.07, 11.18], [2.73, 6.01, 11.31], [1.19, 0.13, 11.75], [2.67, 2.92, 12.24], [3.74, 0.29, 12.4], [0.07, 7.04, 12.48], [2.52, 8.27, 13.22], [4.05, 4.82, 13.3], [5.12, 2.18, 13.46], [1.42, 4.94, 13.91], [5.02, 9.34, 14.41], [2.42, 0.99, 14.54], [1.14, 7.2, 15.11], [3.77, 6.59, 15.23], [3.77, 3.61, 15.57], [1.14, 3.0, 15.69], [2.42, 9.24, 16.33], [4.97, 0.85, 16.32], [1.24, 5.25, 16.9], [5.06, 8.02, 17.41], [3.86, 5.4, 17.46], [2.37, 1.83, 17.59], [4.91, 3.01, 18.24], [3.72, 9.87, 18.58], [2.42, 7.32, 18.59], [1.16, 10.11, 19.16], [2.43, 4.11, 19.27], [4.96, 5.94, 19.64], [0.94, 2.17, 20.27], [3.44, 1.19, 20.59], [3.31, 8.78, 21.05], [0.72, 8.11, 20.77], [4.35, 3.85, 21.41], [2.23, 5.96, 20.98], [1.41, 15.33, 6.9], [0.08, 17.93, 7.63], [4.01, 15.43, 7.16], [2.7, 12.57, 7.62], [0.13, 13.36, 8.21], [3.84, 20.19, 7.99], [2.67, 17.43, 8.38], [1.27, 20.33, 8.73], [2.74, 14.47, 9.41], [0.1, 16.17, 9.49], [1.49, 12.28, 10.06], [4.04, 11.66, 10.1], [3.93, 18.95, 10.39], [1.34, 18.32, 10.45], [0.16, 14.27, 11.18], [2.73, 16.22, 11.31], [1.19, 10.34, 11.75], [2.67, 13.13, 12.24], [3.74, 10.49, 12.4], [0.07, 17.25, 12.48], [2.52, 18.47, 13.22], [4.05, 15.02, 13.3], [5.12, 12.39, 13.46], [1.42, 15.14, 13.91], [5.02, 19.55, 14.41], [2.42, 11.2, 14.54], [1.14, 17.41, 15.11], [3.77, 16.8, 15.23], [3.77, 13.82, 15.57], [1.14, 13.21, 15.69], [2.46, 19.45, 16.28], [5.05, 11.04, 16.49], [1.64, 15.45, 16.88], [5.2, 18.33, 17.28], [4.28, 15.68, 17.49], [2.61, 12.12, 17.55], [0.28, 13.42, 18.35], [3.72, 20.17, 18.47], [2.89, 17.63, 18.45], [1.06, 20.29, 19.09], [3.11, 14.45, 19.45], [0.66, 16.58, 19.52], [1.84, 12.32, 20.11], [4.41, 11.77, 20.34], [4.95, 19.06, 21.36], [2.3, 18.8, 20.81], [0.96, 14.37, 21.32], [3.72, 16.54, 20.95], [2.66, 13.36, 33.45], [3.98, 17.75, 33.31], [0.08, 15.38, 32.75], [2.62, 15.96, 31.57], [4.0, 13.59, 31.13], [0.12, 17.91, 30.8], [0.14, 15.35, 29.5], [2.74, 14.56, 29.13], [2.83, 17.31, 28.74], [0.09, 17.91, 27.47], [1.43, 15.52, 27.1], [4.03, 14.75, 26.7], [2.71, 17.31, 25.51], [0.12, 16.5, 25.09], [1.46, 14.14, 24.63], [3.92, 14.75, 23.3], [4.05, 17.5, 23.26], [1.4, 16.81, 22.71], [3.96, 8.26, 33.45], [0.09, 12.64, 33.31], [1.38, 10.28, 32.75], [3.92, 10.86, 31.57], [0.1, 8.49, 31.13], [1.41, 12.81, 30.8], [1.44, 10.24, 29.5], [4.04, 9.46, 29.13], [4.13, 12.2, 28.74], [1.39, 12.8, 27.42], [2.78, 10.45, 27.06], [0.19, 9.67, 26.71], [4.05, 12.2, 25.36], [1.46, 11.38, 25.01], [3.02, 9.1, 24.66], [0.26, 9.69, 23.1], [0.04, 12.43, 22.88], [2.66, 11.6, 22.59], [0.06, 3.16, 33.45], [1.39, 7.54, 33.31], [2.68, 5.17, 32.75], [0.02, 5.75, 31.57], [1.4, 3.39, 31.13], [2.71, 7.7, 30.8], [2.74, 5.14, 29.5], [0.15, 4.36, 29.13], [0.24, 7.1, 28.74], [2.73, 7.72, 27.43], [4.13, 5.36, 27.07], [1.55, 4.58, 26.69], [0.35, 7.12, 25.41], [2.96, 6.34, 25.04], [4.34, 3.95, 24.67], [1.67, 4.54, 23.36], [1.83, 7.41, 23.03], [4.47, 6.54, 22.66], [1.36, 18.47, 33.45], [2.69, 2.44, 33.31], [3.97, 0.07, 32.75], [1.32, 0.65, 31.57], [2.7, 18.7, 31.13], [4.01, 2.6, 30.8], [4.04, 0.04, 29.5], [1.45, 19.67, 29.13], [1.53, 2.0, 28.74], [4.02, 2.61, 27.44], [0.2, 0.24, 27.09], [2.8, 19.89, 26.73], [1.58, 1.98, 25.42], [4.16, 1.21, 25.04], [0.29, 19.25, 24.72], [2.79, 19.86, 23.37], [3.0, 2.17, 23.0], [0.39, 1.25, 22.69]], "largest_force_eV_per_A": 0.053}, "run_times": ["structure search with the learned potential PET-MAD and D3 (168 atoms): 496 s on 16 vCPUs (Intel Xeon).", "r²SCAN+rVV10 relaxation of a slab in our DFT code, 7 runs (72 to 168 atoms): 189 to 987 s each on 16 vCPUs (AMD EPYC, Intel Xeon).", "r²SCAN+rVV10 single point of a slab in our DFT code, 3 runs (168 atoms): 270 to 557 s each on 60 vCPUs (AMD EPYC, Intel Xeon).", "r²SCAN+rVV10 single point of a slab in our DFT code, 4 runs (72 to 96 atoms): 138 to 286 s each on 16 vCPUs (Intel Xeon)."]}